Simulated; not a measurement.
{"formula": "LiO3", "space_group": "Imm2", "property": "band gap and magnetic moments under pressure", "method": {"name": "r²SCAN, from cells of slightly less and more volume with the shape and atoms relaxed, at 0 K", "program": "dft", "known_error": "In our tests of r²SCAN on nine mostly stiff crystals without moments, the gap's dE/d ln V was on average 1.0 eV from the measured one and its dE/dP 7 meV per GPa, though a soft crystal's error per GPa can be many times that, and those tests say nothing of a magnet's slopes."}, "notes": ["The remaining notes are on the crystal's structure and ground state.", "r²SCAN can choose the wrong magnetic order, or give one to a crystal that really has none."], "caution": "The crystal's structure or ground state is in some doubt; see the notes after the results.", "values": {"gap_slope_with_pressure_meV_per_GPa": -38.1, "gap_slope_with_log_volume_eV": 1.52, "least_direct_gap_slope_with_log_volume_eV": 1.07, "log_moment_slope_with_log_volume": 0.68, "hydrostatic_bulk_modulus_GPa": 39.9}, "structure": {"cell": {"a": 2.898, "b": 4.953, "c": 5.413}, "sites": [["Li", "2a", 0, 0, 0], ["O", "2a", 0, 0, 0.5024], ["O", "4d", 0, 0.2231, 0.6422]], "relaxed_in": "r²SCAN", "starting_structure": "a calculated one from the Open Quantum Materials Database"}, "ground_state": {"method": "r²SCAN", "program": "dft", "energy_above_hull_meV_per_atom": 118, "band_gap_eV": 1.46, "magnetic_order": "antiferromagnetic"}, "notes_on_the_results": {"notes": ["With 2% less and more volume (steps of 0.02 in ln V), and the shape and atoms relaxed, in the same magnetic order, the pressure changes by +0.84 and −0.76 GPa, which is a bulk modulus of 39.9 GPa. Each 1% of volume changes a by 0.53%, b by 0.11% and c by 0.36%.", "The r²SCAN gap changes by −32 meV when squeezed and by +29 meV when stretched, so dE/d ln V is 1.52 eV and dE/dP is −38.1 meV per GPa.", "The least direct gap changes by −22 meV when squeezed and by +20 meV when stretched, so its dE/d ln V is 1.07 eV and its dE/dP is −26.8 meV per GPa.", "The integral of the spin density's size, which is 0.23 μB per atom, changes by −1.42% when squeezed and by +1.31% when stretched, so d ln m/d ln V is 0.68.", "The remaining notes are on the crystal's structure and ground state.", "Where a spin is spread over several atoms, as here, the gap in r²SCAN was typically about half of HSE06's in our tests."]}, "run_times": {"this_property": ["r²SCAN relaxation in a fixed cell, 7 runs (8 atoms, 480 k-points, spin-polarised): from 8 s (2 steps) to 15 s (5 steps) on 16 vCPUs (AMD EPYC), summing to 77 s.", "r²SCAN single point with band energies, 3 runs (8 atoms, 480 k-points, bands at 109 k-points, spin-polarised): 9 to 11 s each on 16 vCPUs (AMD EPYC), summing to 30 s.", "Together these used 29 vCPU-minutes."]}}